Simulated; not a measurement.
{"formula": "MnCoSn4", "space_group": "I422", "property": "Bader charges", "method": {"name": "r²SCAN, with Bader's analysis of the density", "program": "our DFT code", "known_error": "In our tests on over 100 crystals, our DFT code's and VASP's mean charges of an element differed by 0.01 e in the median, and by about 0.3 e at most, in perchlorates, where our DFT code's match a calculation with all the electrons."}, "notes": ["A Bader charge is not an oxidation state: in a salt it's usually smaller, and in an alloy it also counts how the atoms share the space.", "Our own script averages the atoms' charges, and gives any maximum of the density on a bond between two like atoms of a non-metal or metalloid to those atoms.", "Electrons between the atoms, as in an electride, count as an atom's unless the density has a maximum there.", "The values leave out spin–orbit coupling.", "The remaining notes are on the crystal's structure and ground state.", "r²SCAN puts the magnetic metals Cr, Fe and Co too low in energy beside many of their compounds, so one that has been made can seem unstable, most of all where that element is among its competing phases. r²SCAN puts grey tin, the reference for Sn, about 0.1 eV per atom too far below white tin, the metal (against the real difference in Mehl et al., arXiv:2010.07168). So a metal's formation energy can be about 0.1 eV too high for each Sn atom, as our fit to measured intermetallics also finds, with a wide scatter. That changes its energy above the hull only where elemental Sn is a competing phase.", "r²SCAN can give a metal moments that are too large, or that the real one lacks, and can choose the wrong order."], "values": {"mean_charges_e": {"Mn": 0.26, "Co": -0.31, "Sn": 0.01}, "mean_basin_volumes_Å3": {"Mn": 13.3, "Co": 14.5, "Sn": 22.2}}, "structure": {"cell": {"a": 6.593, "c": 5.366}, "sites": [["Mn", "2a", 0, 0, 0], ["Co", "2b", 0, 0, 0.5], ["Sn", "8j", 0.3383, 0.8383, 0.25]], "relaxed_in": "r²SCAN", "starting_structure": "a calculated one from the Materials Project"}, "ground_state": {"method": "r²SCAN", "program": "our DFT code", "energy_above_hull_meV_per_atom": 126, "magnetic_order": "antiferromagnetic"}, "repeats": [{"of": "Bader's analysis", "report": ["The program critic2 divided VASP's r²SCAN density of our DFT code's structure among the atoms by Bader's method.", "Bader charges, in e, as each element's mean: Mn +0.25, Co −0.32 and Sn +0.02."]}], "run_times": {"this_property": ["Our DFT code, r²SCAN single point with Bader charges (12 atoms, 384 k-points, spin-polarised): 35 s on 16 vCPUs (AMD EPYC)."]}}